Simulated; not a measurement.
{"formula": "TlCoGaF6", "space_group": "C2", "property": "magnetic ground state among collinear orders", "method": {"name": "r²SCAN+U (U = 2.3 eV on Co)", "program": "dft", "known_error": "On oxides and halides with a U in our tests, it told rightly whether a magnet has a net moment or is an antiferromagnet in 158 of 184, missed measured ordered moments by 0.3 μB on average, and gave an order to 10 of 11 that really have none. Its competing phases and elements may have used any of our builds. Put on one zero, their energies agreed within 0.13 meV per atom in nine of ten, but about one magnetic run in fifty ended in another state."}, "notes": ["The moments are spins alone, and a site's is that within a sphere whose radius is about 0.4 of its atom's shortest bond.", "The values with spin–orbit coupling rest on a further run, with no atom moved and the spins started along c. All the others leave it out.", "The crystal's structure is within 0.1 Å of space group P312.", "In our tests on five chlorides and bromides, the gap in r²SCAN with a U was up to 1.5 eV too narrow. We have tested no fluoride, whose gap may be several eV too narrow.", "With a U, an order of the d orbitals can distort a crystal far more than it really does."], "caution": "Some of these results are doubtful; see the notes after them.", "values": {"magnetic_order": "ferromagnetic", "kind_of_order_is_decided_in_this_method": false, "net_moment_μB_per_formula_unit": 3.0, "magnetisation_T": 0.24, "site_moments_μB": {"Co": 2.65}, "with_spin_orbit": {"sizes_of_spin_moments_μB": {"Co": 2.65}, "net_spin_moment_μB_per_formula_unit": 3.0}, "without_it_on_the_same_k_points": {"sizes_of_spin_moments_μB": {"Co": 2.65}, "net_spin_moment_μB_per_formula_unit": 3.0}, "list_of_orders": [{"order": "spins opposed in 2/3 of the Co–Co pairs at 5.29 Å and all at 6.02 Å", "energy_meV_per_magnetic_atom": -0.1}, {"order": "spins opposed in 2/3 of the Co–Co pairs at 5.29 Å and none at 6.02 Å", "energy_meV_per_magnetic_atom": -0.1}, {"order": "spins opposed in none of the Co–Co pairs at 5.29 Å and all at 6.02 Å", "energy_meV_per_magnetic_atom": 0.0}, {"order": "parallel spins", "energy_meV_per_magnetic_atom": 0}]}, "structure": {"cell": {"a": 5.298, "b": 9.161, "c": 6.025, "beta": 90.16}, "sites": [["Tl", "2a", 0, 0, 0], ["Co", "2b", 0, 0.6671, 0.5], ["Ga", "2b", 0, 0.3337, 0.5], ["F", "4c", 0.1159, 0.4899, 0.6809], ["F", "4c", 0.1724, 0.1934, 0.6777], ["F", "4c", 0.2041, 0.8166, 0.6766]], "relaxed_in": "r²SCAN+U (U = 2.3 eV on Co)", "starting_structure": "a calculated one from the Alexandria database"}, "ground_state": {"method": "r²SCAN+U", "program": "dft", "energy_above_hull_meV_per_atom": 27}, "notes_on_the_results": {"notes": ["By their coarse meshes of k-points, the list's energies can be several meV off.", "The lowest orders that were compared lie within 1 meV per magnetic atom of each other, so in this method the crystal would order only below about 10 K, if at all, unless other pairs of spins couple more strongly.", "The crystal's relaxation began in space group P312 with 9 atoms in the primitive cell, and didn't keep that symmetry.", "The magnetic order is undecided, since the lowest states are too close to rank with confidence. One of them has opposed spins and no net moment, and the values are for another.", "No state is clearly lower than this one, of those found from seven collinear starts. The list's distances and energies, per Co, are from rougher runs with fewer k-points, on the structure relaxed from parallel spins. With the full k-points, and relaxed only where that promised a gain, the best other state lies 0.1 meV per Co lower. That is so slight that parallel spins are shown by convention. The list leaves out the state without moments, which lies at +2896.", "The electrons with a U may settle in several states, and this is the lowest that a search found in this cell. The orbitals with a U have less symmetry than the starting structure, and the atoms were free to follow. A run that starts from free atoms' orbitals, with high parallel spins, ends instead in a metal. That lies 109 meV per atom above the lowest state that a search of the orbitals finds, with both on a starting guess that a learned potential had relaxed and DFT hadn't."]}}